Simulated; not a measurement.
{"material": "amorphous Al₇₃Nb₂₇ oxide", "nominal_atomic_percent": {"Al": 26.35, "Nb": 9.75, "O": 63.9}, "how_its_cells_were_made": "The learned potential PET-MAD-S 1.6 cooled 6 melts of about 100 atoms (starting temperature 3200 to 3800 K) at 70 to 85 K/ps, with its pressure corrected to DFT's, to 45% of their starting temperature, and then to 300 K in a few ps. VASP, in r²SCAN+rVV10 without spin, then relaxed each glass's atoms and volume at 0 K. Springs kept the hot anions from pairing. So fast a quench leaves more disorder than a real glass has, and the composition may really crystallise or unmix.", "cell": "Number 4 of 6. One cell's values scatter about the glass's.", "atoms_in_the_cell": {"Al": 26, "Nb": 10, "O": 64}, "structure": {"method": "A learned potential's quench, last relaxed in r²SCAN+rVV10 by our DFT code.", "cubic_cell_side_angstrom": 10.468, "positions_angstrom": {"Al": [[4.99, 0.15, 8.51], [6.55, 1.27, 6.55], [9.59, 2.34, 7.05], [6.79, 6.82, 7.2], [9.31, 0.8, 10.03], [3.3, 6.9, 3.96], [1.39, 4.1, 5.55], [7.02, 3.94, 5.55], [4.09, 3.79, 5.39], [7.92, 9.48, 8.04], [6.17, 6.92, 4.71], [3.05, 6.16, 6.89], [10.39, 2.12, 2.31], [1.49, 10.3, 0.92], [0.89, 7.25, 1.77], [2.06, 4.5, 2.81], [5.75, 1.83, 3.61], [8.74, 0.61, 5.01], [4.94, 8.08, 9.19], [3.71, 1.32, 6.21], [4.12, 8.99, 6.28], [2.59, 1.15, 3.3], [1.03, 10.3, 5.69], [10.24, 9.86, 3.13], [7.54, 2.82, 8.7], [8.84, 7.96, 5.39]], "Nb": [[9.26, 4.84, 3.23], [1.62, 8.42, 8.63], [4.46, 3.28, 8.42], [1.61, 5.31, 9.87], [10.0, 5.71, 7.29], [7.16, 5.5, 9.83], [5.51, 4.72, 2.37], [5.99, 1.51, 0.64], [4.53, 9.3, 1.72], [7.92, 7.63, 2.06]], "O": [[1.61, 2.55, 2.79], [2.58, 2.78, 5.94], [8.17, 5.71, 8.05], [6.21, 2.87, 2.17], [0.13, 1.01, 0.87], [4.06, 1.59, 4.21], [3.79, 4.27, 2.22], [6.25, 9.24, 8.69], [7.89, 3.87, 10.15], [10.26, 1.16, 5.98], [4.17, 4.82, 6.88], [6.23, 8.37, 1.82], [5.15, 0.09, 6.57], [0.12, 7.19, 8.2], [8.09, 8.05, 6.99], [7.58, 7.81, 4.16], [8.85, 9.17, 2.19], [7.79, 2.85, 6.82], [8.39, 3.86, 4.49], [5.61, 0.49, 2.32], [9.81, 6.66, 2.44], [5.85, 6.66, 8.7], [3.0, 4.18, 9.16], [1.24, 7.16, 0.04], [0.55, 4.51, 3.97], [1.0, 9.22, 7.12], [3.83, 8.55, 3.24], [1.31, 0.09, 3.93], [4.93, 0.11, 10.38], [6.19, 4.08, 8.45], [9.72, 9.38, 4.84], [9.23, 2.06, 8.74], [4.98, 6.27, 3.62], [1.7, 9.85, 9.76], [5.63, 3.74, 4.36], [7.97, 0.18, 6.67], [2.79, 6.77, 8.55], [7.03, 1.33, 4.74], [1.41, 4.67, 1.09], [9.14, 9.78, 9.22], [9.47, 3.56, 1.96], [3.15, 7.47, 5.67], [4.12, 8.15, 0.3], [4.93, 2.8, 10.28], [7.78, 1.22, 0.35], [1.47, 5.51, 6.64], [5.58, 7.85, 6.11], [0.86, 9.01, 1.95], [9.44, 1.03, 3.35], [2.09, 6.46, 2.79], [3.72, 1.48, 8.15], [6.35, 1.46, 8.48], [0.13, 4.71, 9.04], [7.43, 5.66, 2.75], [2.91, 4.83, 4.53], [8.08, 6.88, 0.27], [5.15, 2.6, 6.44], [2.96, 0.29, 1.77], [3.78, 9.01, 8.13], [10.32, 3.81, 6.55], [6.77, 5.66, 5.84], [9.59, 6.39, 5.53], [5.72, 5.43, 0.65], [2.83, 10.29, 5.89]]}}, "density": {"method": "The volume that VASP's r²SCAN+rVV10 gave after the learned potential's quench.", "known_error": "It was 4% from the measured density (root mean square) in 45 oxide glasses and dense films.", "g_per_cm3": 3.84}, "thermal_conductivity": {"method": "Calculated by the harmonic theory of Allen and Feldman, in r²SCAN+rVV10 without spin, by our plane-wave PAW DFT code. That relaxed the cell's atoms again at its volume, to 0.003 eV/Å, and found its force constants by perturbation theory, at 500 eV and Γ. They were interpolated to 4×4×4 wavevectors, with the long-ranged forces of the Born charges. A mode's diffusivity sums its couplings to the others by the heat flux, and we gave that sum's delta function a Gaussian's standard deviation of 1.4 meV, which is four spacings of the lower half of the modes. The modes have Bose–Einstein statistics, and the structure is frozen at every temperature. Anharmonicity, the long free paths of sound waves, any electrons' heat and a film's interfaces are left out.", "known_error": "It usually reads low, and it failed its check on films. For about 55 bulk oxide glasses at room temperature, it gave a median 0.8 of the measured value, and 0.65 to 1.1 for eight in ten. About a quarter of those were measured as diffusivities, which we multiplied by our own heat capacities. For 19 oxide and nitride films the median was 0.8 too, but that range was 0.5 to 1.6, and it predicted the changes between one laboratory's films no better than assuming none. In–Zn and In–Ga–Zn oxides read 0.45 to 0.75, and no oxide of Hf or Zr could be checked. Other temperatures are nearly unchecked, and the cold values can be much lower still, as Si₃N₄'s was at 100 K.", "at_300_k_w_per_m_k": 1.09, "along_x_y_and_z_at_300_k_w_per_m_k": [1.1, 1.09, 1.07], "by_temperature_w_per_m_k": {"100 K": 0.429, "150 K": 0.664, "200 K": 0.847, "250 K": 0.985, "300 K": 1.09, "400 K": 1.22, "500 K": 1.3, "600 K": 1.34}}, "dielectric_response": {"method": "Perturbation theory in r²SCAN+rVV10 by our DFT code, on a shifted 2×2×2 mesh, with the ions' part from the harmonic modes at Γ. One soft mode can dominate that part in a cell.", "known_error": "These weren't themselves checked against measurements. In 356 oxide cells both constants were a median 2% above those of a method in VASP, whose static constant erred by about 25% against measured oxides. That one was 1.6 to 1.8 times too high for five of nine films with much La or Zr, and only 0.4 to 0.6 of the four highest measured constants, those of Nb₂O₅, SrTa₂O₆, LaLuO₃ and a bismuth borate.", "electronic_dielectric_constant": 3.53, "static_dielectric_constant": 13.2, "mean_born_charges_e": {"Al": 3.0, "Nb": 5.51, "O": -2.08}}, "run_times": ["r²SCAN+rVV10 relaxation, perturbation theory with a field and Allen–Feldman sums in our DFT code (100 atoms): 342 s on 16 vCPUs (AMD EPYC)."]}